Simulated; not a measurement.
{"formula": "Bi2O3", "space_group": "P2_1/c", "property": "relaxed structure and ground state", "method": {"name": "MS2", "program": "VASP 6.6.1", "in_general": "The crystal is relaxed with density functional theory in VASP, a plane-wave PAW code, using MS2, a meta-GGA functional, with spin. DFT starts from a learned potential's guess (PET-MAD or PET-OMat) where that lies near the starting structure, and from the starting structure too where the guess goes far. A few collinear magnetic orders are tried wherever a moment survives, and the relaxation keeps the starting symmetry unless such an order lowers it. All this is at 0 K, for perfectly ordered crystals, without zero-point energy, spin–orbit coupling, a Hubbard U or long-range dispersion forces. VASP gives the energies, forces and stresses, and our own optimiser moves the atoms and the cell, with the stress corrected for the finite cutoff. In our tests, runs on one structure settled in states up to 0.17 eV per atom apart, and volumes were up to 8% too small.", "caveats": ["Spin–orbit coupling, which is left out, may narrow this gap. In our tests on 266 insulators with bismuth, pooled over methods from PBE and r²SCAN to hybrids and G₀W₀, it took 0.45 eV off the gap in the median, and up to 1.7."]}, "values": {"volume_Å3_per_atom": 16.34, "density_g_per_cm3": 9.47, "formation_energy_eV_per_atom": -1.207, "band_gap_eV": 2.34, "least_direct_gap_eV": 2.54, "magnetic_order": "none"}, "structure": {"cell": {"a": 5.842, "b": 8.13, "c": 7.455, "beta": 112.62}, "sites": [["Bi", "4e", 0.0222, 0.1854, 0.3652], ["Bi", "4e", 0.4588, 0.5436, 0.7235], ["O", "4e", 0.2312, 0.5309, 0.9886], ["O", "4e", 0.2638, 0.5486, 0.3747], ["O", "4e", 0.2778, 0.2011, 0.2081]], "relaxed_in": "MS2", "starting_structure": "a measured one from the Crystallography Open Database", "before_relaxation": {"space_group": "P2_1/c", "cell": {"a": 5.844, "b": 8.157, "c": 7.503, "beta": 112.97}, "sites": [["Bi", "4e", 0.0227, 0.1837, 0.3615], ["Bi", "4e", 0.4599, 0.5426, 0.7238], ["O", "4e", 0.232, 0.5283, 0.9894], ["O", "4e", 0.2649, 0.5477, 0.3728], ["O", "4e", 0.2771, 0.1957, 0.2074]]}}, "measured": ["Measured at an unlisted temperature: a = 5.844 Å, b = 8.157 Å, c = 7.503 Å and β = 112.97° (Ivanov et al., Powder Diffraction 16, 227, 2001; COD 1526458). The relaxed volume is 0.8% smaller. In the measured cell, the relaxed fractional coordinates put every atom within 0.05 Å of its measured place."], "notes_on_the_results": {"notes": ["Relaxed Bi₂O₃: space group P2_1/c, 20 atoms in the primitive cell, 16.34 Å³ per atom, 9.47 g/cm³", "Neighbours: Bi1 has 5 O at 2.14 to 2.58 Å. Bi2 has 6 O at 2.15 to 2.78 Å. O1 has 4 Bi at 2.14 to 2.78 Å. O2 has 3 Bi (1 at 2.15, 1 at 2.22 and 1 at 2.40 Å). O3 has 4 Bi (2 at 2.23 to 2.24 and 2 at 2.52 to 2.58 Å, the nearest two 109° apart). The shortest Bi–Bi distance is 3.43 Å.", "Formation energy: −1.207 eV per atom, from rhombohedral Bi (space group R-3m) and O₂ molecules.", "Magnetism: no moments survive from a start with parallel spins.", "Band gap (MS2): 2.34 eV, indirect, from a point near k = (0.14, 0, −0.51) to a point near k = (0, 0.08, 0). The least direct gap is 2.54 eV, at a point near k = (0.28, 0, 0.26). Spin–orbit coupling, which is left out, may narrow this gap. In our tests on 266 insulators with bismuth, pooled over methods from PBE and r²SCAN to hybrids and G₀W₀, it took 0.45 eV off the gap in the median, and up to 1.7. Here k is in the reciprocal axes of the conventional cell."]}, "run_times": {"this_calculation": ["VASP, MS2 single point (20 atoms, 20 k-points, spin-polarised, light settings): 13 min on 4 vCPUs (AMD EPYC).", "VASP, MS2 single point (20 atoms, 72 k-points): 5.2 min on 16 vCPUs (AMD EPYC).", "The learned potential PET-OMat, finite-difference Hessian to precondition DFT's relaxation (20 atoms): 9 s on 4 vCPUs (AMD EPYC).", "VASP, MS2 relaxation (20 atoms, 20 k-points, 3 steps): 5.4 min on 16 vCPUs (Intel Xeon).", "VASP, MS2 single point with band energies (20 atoms, 36 k-points, bands at 134 k-points): 20 min on 16 vCPUs (AMD EPYC).", "Together these used 9.1 vCPU-hours."]}}